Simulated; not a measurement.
{"formula": "RbCeSe2", "space_group": "R-3m", "property": "dielectric response", "method": {"name": "r²SCAN+rVV10 finite displacements for the vibrations and the Born charges, by forces and Berry phases, and HSE06 perturbation theory for the electronic permittivity, at 0 K, in its magnetic order and averaged over that order's domains", "program": "dft", "known_error": "In our tests of this method on magnetic insulators in which HSE06 gave a value, most of them with a U, the electronic permittivity was typically 5% from the measured one (12 crystals, whose mean errors reached 10%), and the static one typically 7% (15, many measured at room temperature, whose mean errors reached 21%)."}, "notes": ["Perturbation theory here doesn't take r²SCAN with spin, so the electronic permittivity is HSE06's, on the same structure.", "The indices and the reflectance, at normal incidence, hold well below the gap and above the vibrations, and the polarisability is by Clausius and Mossotti's relation. A single permittivity is a mean over directions, and the single index and the reflectance follow from the mean electronic permittivity. The principal indices are listed lowest first, and the birefringence is their spread.", "Tensors have x along a and y in the plane of a and b, and a Born tensor is that of the atom at its site's listed position, with a row for each direction of the field.", "The listed frequencies are harmonic, at Γ and transverse, with each degenerate set given once. Stability away from Γ wasn't calculated.", "The remaining notes are on the crystal's structure and ground state.", "r²SCAN leaves the 4f electron of trivalent Ce at the Fermi level, which can make an insulator a metal. A partly filled 4f shell has several states in r²SCAN, and a calculation can end in one that is up to 0.1 eV per atom above the lowest.", "r²SCAN+rVV10 can choose the wrong magnetic order, or give one to a crystal that really has none."], "caution": "Some of these results are doubtful; see the notes after them.", "values": {"static_permittivity": 10.7, "electronic_permittivity": 4.71, "ionic_permittivity": 5.96, "refractive_index": 2.17, "principal_refractive_indices": [1.999, 2.252, 2.252], "birefringence": 0.253, "reflectance_below_the_gap": 0.136, "electronic_polarisability_Å3_per_formula_unit": 17.4, "static_permittivity_tensor": [[12.5, 0, 0], [0, 12.5, 0], [0, 0, 7.02]], "electronic_permittivity_tensor": [[5.07, 0, 0], [0, 5.07, 0], [0, 0, 4.0]], "born_charges_e": [{"site": "Rb", "mean": 1.25, "tensor": [[1.01, 0, 0], [0, 1.01, 0], [0, 0, 1.74]]}, {"site": "Ce", "mean": 3.47, "tensor": [[4.3, 0, 0], [0, 4.3, 0], [0, 0, 1.81]]}, {"site": "Se", "mean": -2.36, "tensor": [[-2.66, 0, 0], [0, -2.66, 0], [0, 0, -1.78]]}], "infrared_active_frequencies_cm-1": [71, 108, 128, 169], "permittivity_that_each_adds": [0.03, 0.68, 4.92, 0.33], "other_optical_frequencies_cm-1": [119, 150], "highest_polar_longitudinal_frequency_cm-1": 200}, "structure": {"cell": {"a": 4.394, "c": 23.62}, "sites": [["Rb", "3a", 0, 0, 0], ["Ce", "3b", 0, 0, 0.5], ["Se", "6c", 0, 0, 0.2343]], "relaxed_in": "r²SCAN+rVV10", "starting_structure": "a measured one from the Crystallography Open Database"}, "ground_state": {"method": "r²SCAN+rVV10", "program": "dft", "energy_above_hull_meV_per_atom": 0, "magnetic_order": "antiferromagnetic", "kind_of_order_is_decided_in_this_method": false}, "notes_on_the_results": {"notes": ["Of the 5.96 that the ions add to the mean permittivity, 4.92 comes from the vibration at 128 cm⁻¹ (kinetic energy 54% Se and 44% Ce) and 0.68 from that at 108 cm⁻¹ (76% Rb and 19% Se). The polar vibrations' mean frequency, weighted by what each adds and taken over inverse squares, is 126 cm⁻¹.", "The lowest optical vibration's kinetic energy is 75% Rb and 20% Ce, and the highest one's 58% Ce and 40% Se.", "Where the gap without exact exchange is narrow or closed, as it is here, HSE06's electronic permittivity can be far off.", "The structure's symmetry forbids piezoelectricity.", "For comparison, the crystal was relaxed again and calculated wholly in PBEsol, with a U of 4 eV on Ce, without dispersion forces. Its volume there is 1.4% smaller. Its gap on the k-mesh is then 2.07 eV. That gives a mean electronic permittivity of 5.49 and a static one of 12.9, with the lowest vibration at 67 cm⁻¹. That relaxation, and any run in PBEsol with phonons or Berry phases, count in this record's times, but not in its values.", "The remaining notes are on the crystal's structure and ground state.", "The magnetic order is undecided, since the lowest states are too close to rank with confidence.", "Beside the open 4f shell of trivalent Ce, the gap in r²SCAN+rVV10 usually opens at the 4f levels, and one of this size was typically a third of HSE06's in our tests."]}, "run_times": {"this_property": ["r²SCAN+rVV10 finite-difference Γ-point phonons with their ground state (8 atoms, 96 k-points, spin-polarised): 11 min on 16 vCPUs (AMD EPYC).", "r²SCAN+rVV10 single point with Berry-phase polarisation, 9 runs (8 atoms, 405 k-points, spin-polarised): 1.9 to 6.4 min each on 16 vCPUs (AMD EPYC), summing to 37 min.", "HSE06 single point (8 atoms, 36 k-points, spin-polarised): 6.4 min on 16 vCPUs (AMD EPYC).", "HSE06 DFPT permittivity and Born charges with their ground state (8 atoms, 36 k-points, 192-point k-mesh for the field's response in a reduced basis, 240-point k-mesh for the sum of the electric susceptibility, 12-point k-mesh for the exact exchange in that response, spin-polarised): 70 min on 32 vCPUs (AMD EPYC).", "PBEsol+U single point, 5 runs (8 atoms, spin-polarised): from 8 s (25 k-points, light settings) to 68 s (36 k-points) on 4 vCPUs (AMD EPYC), summing to 2.6 min.", "PBEsol+U search for the lowest filling of the orbitals, 2 runs (8 atoms, 12 k-points, spin-polarised, light settings): 6 to 85 s each on 4 vCPUs (AMD EPYC).", "PBEsol+U relaxation (8 atoms, 36 k-points, spin-polarised, 5 steps): 64 s on 4 vCPUs (AMD EPYC).", "PBEsol+U single point with band energies (8 atoms, 162 k-points, bands at 61 k-points, spin-polarised): 21 s on 16 vCPUs (AMD EPYC).", "PBEsol+U single point with band energies (8 atoms, 162 k-points, bands at 17 k-points, spin-polarised): 44 s on 4 vCPUs (AMD EPYC).", "PBEsol+U DFPT Γ-point phonons, permittivity and Born charges with their ground state (8 atoms, 72 k-points, 384-point k-mesh for the field's response in a reduced basis, 480-point k-mesh for the sum of the electric susceptibility, spin-polarised): 11 min on 16 vCPUs (AMD EPYC).", "Together these used 55 vCPU-hours."]}}